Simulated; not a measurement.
{"formula": "YScTe3", "space_group": "P2_1/m", "property": "refractive index and optical absorption", "method": {"name": "r²SCAN+rVV10 by independent particles, moved to HSE06's gap, without excitons, local fields, phonons or spin–orbit coupling", "program": "dft", "known_error": "In our tests on 54 crystals with direct gaps over 1.2 eV, it missed the refractive index measured below the gap by 3% on average, while Abbe numbers were about a quarter too high, and absorption near the edge was often only half the measured."}, "notes": ["If p, d or f levels of Te form a band edge, spin–orbit coupling mixes them, which can brighten a weak or forbidden transition, though not one that parity forbids, and can shrink the spread between polarisations.", "The onsets share the error of HSE06's gap. In our tests on 150 semiconductors to which it gave 1 to 4 eV, HSE06 missed the measured gap by 0.3 eV on average, and was up to about 1 eV too narrow in ionic ones.", "The remaining notes are on the crystal's structure and ground state.", "Without spin–orbit coupling, a narrow gap in r²SCAN+rVV10 of a compound of Sb, Te, Hg or Tl can be too wide as well as too narrow.", "With spin–orbit coupling a gap in r²SCAN+rVV10 is usually too narrow, so it needn't be nearer the real one than the gap without."], "caution": "Some of these results are doubtful; see the notes after them.", "structure": {"cell": {"a": 7.252, "b": 4.233, "c": 10.797, "beta": 101.26}, "sites": [["Y", "2e", 0.1396, 0.25, 0.1485], ["Sc", "2e", 0.2701, 0.25, 0.5111], ["Te", "2e", 0.5319, 0.25, 0.3365], ["Te", "2e", 0.7403, 0.25, 0.0103], ["Te", "2e", 0.9571, 0.25, 0.6504]], "relaxed_in": "r²SCAN+rVV10", "starting_structure": "a calculated one from the Alexandria database"}, "values": {"refractive_index_at_long_wavelengths": 3.04, "electronic_permittivity": 9.22, "refractive_index_at_589_nm": 3.48, "refractive_index_at_589_nm_by_polarisation": {"along b": 3.49, "perpendicular to the ab plane": 3.46, "along a": 3.5}, "birefringence_at_long_wavelengths": 0.131, "birefringence_at_589_nm": 0.039, "abbe_number": null, "onset_of_direct_absorption_at_1_per_μm_eV": 1.6, "onset_above_band_gap_eV": 0.55, "onset_of_direct_absorption_at_10_per_μm_eV": 1.83, "direct_absorption_at_589_nm_per_μm": 14, "efficiency_of_an_ideal_solar_cell_0.5_μm_thick_by_direct_absorption_percent": 22.0}, "ground_state": {"method": "r²SCAN+rVV10", "program": "dft", "energy_above_hull_meV_per_atom": 42, "magnetic_order": "none"}, "notes_on_the_results": {"notes": ["Every transition is moved up by 0.37 eV, which makes the least direct gap 1.04 eV, as in HSE06. That is also its band gap.", "The transition across r²SCAN+rVV10's least direct gap, at Γ, is forbidden or nearly so: its Kane energy 2|p|²/m is under 0.01 eV. The first transition at that point whose mean Kane energy is 1 eV or more lies 0.60 eV higher.", "Direct absorption that is under 1 per μm, but can still matter in a thick piece, begins at the least direct gap of 1.04 eV.", "Some polarisation reaches 1 per μm at 1.29 eV, and at 1.72 eV all of them do, a spread of 0.43 eV. The first polarisation lies at 45° from c and the last at 26° from c, 71° apart.", "Up to 8 eV, the mean ε₂, smoothed, has peaks of 9.7 at 2.8 eV and 10 at 3.5 eV.", "Light of 589 nm lies above the direct gap, so the index there is the real part of a complex one, which we haven't tested and which can change fast with the wavelength. The mean index doesn't rise from 656 nm to 486, where it is 3.75 and 3.46, so it has no Abbe number.", "Sunlight (AM1.5G) offers 46.0 mA/cm² above the band gap of 1.04 eV, of which a film 500 nm thick on a mirror, with no reflection at its front, absorbs 32.2. With only the radiative loss of a perfect absorber with that gap, a film's efficiency would be 22.0%.", "Spin–orbit coupling, which is left out, narrows the least direct gap by 0.25 eV, and may move the onsets by as much."]}, "run_times": {"this_property": ["HSE06 single point with band energies (10 atoms, 48 k-points, bands at 5 k-points): 44 s on 16 vCPUs (AMD EPYC).", "r²SCAN+rVV10 single point with independent-particle optics, 2 runs (10 atoms, 100 k-points): 43 s (1 k-point for the optics, 37 empty bands) and 27 min (77 empty bands) on 4 vCPUs (AMD EPYC).", "Together these used 2.0 vCPU-hours."]}}